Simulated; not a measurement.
{"formula": "Rh2CuSn", "space_group": "Fm-3m", "property": "a structure, formation energy and energy above competing phases from up to four learned potentials", "method": {"name": "a look by learned potentials, starting from the crystal as relaxed in r²SCAN", "program": "UPET 0.3.1; MACE 0.3.16; ASE 3.30", "run_in": "the learned potential PET-MAD", "as_run": ["Learned potentials relaxed the crystal again, with its symmetry kept, so the structure and all values here come from their relaxations and not from DFT's. They give no moments and no gap. This is PET-MAD's structure."], "in_general": "Up to four learned potentials, and not DFT, relax the crystal, its elements and its likeliest competing phases: PET-MAD 1.6 and PET-OMATPES, which learned r²SCAN, and PET-OMat and MACE-MPA-0, which learned PBE. The first that suits it gives the values. None has dispersion or tells magnetic orders apart. For nine in ten dense, nonmagnetic crystals, volume was within 1% of r²SCAN's, and energy above competing phases within 25 meV per atom. ASE relaxes each structure, and our own scripts compare their energies. A gas is taken as a solid, with a fixed correction to r²SCAN's gas in the potentials that learned that functional."}, "notes": ["potential | learned from | space group | volume (Å³ per atom) | formation energy (eV per atom) | height above the lowest mixture (meV per atom)", "Fixed settings of the potentials' relaxations of a crystal and its competing phases, unless a run says otherwise: BFGS moves the atoms and the cell together, in steps of up to 0.15 Å, until the forces are under 0.003 eV/Å or ten energies in a row lie within 0.04 meV per atom. It stops after 300 steps, or fewer in a cell of over 20 atoms, and has then settled only if its energy moved by under 2 meV per atom in the last fifth of those steps."], "structure": {"cell": {"a": 6.154}, "sites": [["Rh", "8c", 0.25, 0.25, 0.25], ["Cu", "4a", 0, 0, 0], ["Sn", "4b", 0.5, 0.5, 0.5]], "relaxed_in": "r²SCAN", "starting_structure": "a measured one from the Crystallography Open Database"}, "values": {"volume_in_a_learned_potential_at_its_own_relaxed_structure_in_Å³_per_atom": 14.58, "formation_energy_in_a_learned_potential_at_its_own_relaxed_structures_in_eV_per_atom": -0.376, "energy_above_competing_phases_in_a_learned_potential_at_its_own_relaxed_structures_in_meV_per_atom": -92}, "notes_on_the_results": {"notes": ["Learned potentials relaxed the crystal again, with its symmetry kept, so the structure and all values here come from their relaxations and not from DFT's. They give no moments and no gap. This is PET-MAD's structure.", "Relaxed Rh₂CuSn: space group Fm-3m, 4 atoms in the primitive cell, 14.58 Å³ per atom, 11.05 g/cm³", "{\"group\": \"Fm-3m\", \"cell\": {\"a\": 6.156}, \"sites\": [[\"Rh\", \"8c\", 0.25, 0.25, 0.25], [\"Cu\", \"4a\", 0, 0, 0], [\"Sn\", \"4b\", 0.5, 0.5, 0.5]]}", "Neighbours: Rh has 4 Cu at 2.67 Å, 4 Sn at 2.67 Å and 6 Rh at 3.08 Å. Cu has 8 Rh at 2.67 Å and 6 Sn at 3.08 Å. Sn has 8 Rh at 2.67 Å and 6 Cu at 3.08 Å.", "PET-MAD | r²SCAN | Fm-3m | 14.58 | −0.376 | −92", "PET-OMATPES | r²SCAN | Fm-3m | 14.61 | −0.360 | −89", "PET-OMat | PBE | Fm-3m | 14.98 | −0.339 | −71", "MACE-MPA-0 | PBE | Fm-3m | 15.05 | −0.360 | −71", "Each potential's energies are on its own scale. It relaxed the elements too, and the listed phases that were likeliest to compete: 12 compounds of other formulas. In PET-MAD the energy above these competing phases is −92 meV per atom, which is the height above the mixture.", "In each potential, the lowest mixture is 75% Rh₂Sn (from the Materials Project, space group Pnma) and 25% elemental Cu (space group Fm-3m), by atoms.", "Relaxing the crystal took 2 steps in PET-MAD, 2 steps in PET-OMATPES (from PET-MAD's result), 3 steps in PET-OMat and 3 steps in MACE-MPA-0."]}, "run_times": {"this_calculation": ["The learned potentials MACE-MPA-0, PET-MAD, PET-OMat and PET-OMATPES, relaxation in each, 18 runs: from 12 s (4 atoms) to 29 s (16 atoms) on 4 vCPUs, summing to 6.8 min."]}}